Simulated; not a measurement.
{"material": "amorphous La₀.₇Be₀.₃O₀.₈₂N₀.₃₅ on GaSb", "family": "amorphous insulators on silicon, germanium and other cubic channels", "design": {"channel": "GaSb", "host": "La", "guest": "Be", "share": 0.3, "nitrogen": 0.3}, "what": "band alignment of amorphous La₀.₇Be₀.₃O₀.₈₂N₀.₃₅ and GaSb(001), as the mean of 10 stacks", "method": "A stack is periodic, with two abrupt interfaces on GaSb(001), and has no native oxide, interlayer, hydrogen or fixed charge. Both of the channel's faces end in Ga. The insulator has just enough extra anions to take the electrons of the faces' cut bonds. The insulator was melted and quenched between the faces by the learned potential PET-MAD, with every mass set to 25 u, under restraints that keep the channel whole, its back bonds free of anions, the anions apart and the film unpolarised. Then r²SCAN relaxed it for up to about eight steps at one k-point, with the channel's inner planes held, and lined up the two sides by the potentials at their atoms. The insulator's edges are medians over 6 cells of the glass alone, which PET-MAD quenched and r²SCAN relaxed. They are from PBE0 with 1/ε∞ of exact exchange, in one snapshot of PET-MAD's zero-point and 300 K vibrations. The channel's edges are HSE06's at r²SCAN's lattice, with the valence edge raised as spin–orbit coupling raises r²SCAN's. The code is our DFT code, but for the channel's lattice and spin–orbit shift and the glass's ε∞, which are VASP's. The optical permittivity is from r²SCAN in VASP.", "check_against_measurements": {"summary": "This method failed its check, against internal photoemission from one group on 12 channels and photoemission from seven groups on silicon. Between channels, a change in the insulator's conduction edge over the channel's valence edge was 0.68 eV off (root mean square), where 0.5 was allowed and predicting no change gives 0.70. A change of insulator was 0.69 eV off for electrons, against 0.64, and 0.87 for holes, against 0.92. Without silica, both were about twice as far off as predicting no change. Against internal photoemission, the conduction edges of insulators other than silica lay 0.5 eV too low on silicon, on average, and 0.5 eV too high on germanium. Barriers for holes were 0.7 eV too high on average, and Al₂O₃'s and HfO₂'s on silicon 0.9 to 2.3 eV too high. Nine of the alloy channels weren't compared, SiGe among them. The channel's gap, which the barrier for electrons subtracts, is unchecked, as are the density, the permittivity and the bonds.", "properties": {}}, "caveats": ["The potential feels no long-range field, and it sets where the ions near the interface end up, and so the interface's dipole. Melting eight pairs again in r²SCAN moved their mean barriers by up to 0.7 eV, and the standard errors leave that out.", "A stack has a gap if r²SCAN gives it over 0.3 eV at its one k-point. The others are averaged in, and the mean is unsound if they are the majority.", "By our own rule, a cell is partly crystallised if its cations' strongest Bragg peak is over half a perfect crystal's. Glassy ones have 0.15 to 0.4 of it, and some lie between.", "The hybrid's gaps of these glasses can miss those of real films by about 2 eV either way. Silica's is 9.9 eV against a measured 8.9 (Afanas'ev and Stesmans, 2000)."], "percent_of_stacks_with_a_gap": 60.0, "channel_gap_ev": 0.516, "values": {"electron_barrier_ev": 1.613, "hole_barrier_ev": 1.289, "insulator_gap_ev": 3.418, "density_g_cm3": 5.632, "optical_permittivity": 4.814}, "standard_errors_of_sampling": {"electron_barrier_ev": 0.122, "hole_barrier_ev": 0.087, "insulator_gap_ev": 0.084, "density_g_cm3": 0.028, "optical_permittivity": 0.043}, "standard_deviation_between_stacks_ev": 0.234, "with_the_glass_edges_from": {"r2scan": {"electron_barrier_ev": 1.223, "hole_barrier_ev": 0.659}, "hse06": {"electron_barrier_ev": 1.489, "hole_barrier_ev": 1.159}, "dielectric_dependent_pbe0_at_rest": {"electron_barrier_ev": 1.716, "hole_barrier_ev": 1.345}}, "partly_crystallised_but_counted_with_the_rest": {"stacks": "0 of 10", "cells_of_the_glass": "0 of 6"}, "definitions": "The barrier for holes is the channel's valence edge less the insulator's, and that for electrons is the insulator's conduction edge less the channel's. By our own rule, the glass's valence edge passes over one filled level for every 20 anions, which in oxides usually puts it 0.2 to 0.7 eV under the highest, and with nitrogen can put it further. Its conduction edge passes over up to as many empty levels that are spread over fewer than ten atoms.", "run_times": ["r²SCAN and HSE06 on the channel's crystal in our DFT code (8 atoms): 64 s on 16 vCPUs (AMD EPYC).", "melt, quench and vibrations of the glass with PET-MAD, 6 runs (102 atoms): 1,011 to 2,398 s each on 4 vCPUs (AMD EPYC, Intel Xeon).", "r²SCAN relaxation of the glass in our DFT code, 6 runs (102 atoms): 305 to 897 s each on 16 vCPUs (Intel Xeon).", "levels of the glass in our DFT code, once with HSE06 and twice with dielectric-dependent PBE0, 6 runs (102 atoms): 375 to 579 s each on 16 vCPUs (Intel Xeon).", "melt and quench of the insulator on the channel with PET-MAD, 10 runs (257 atoms): 570 to 1,571 s each on 16 vCPUs (AMD EPYC).", "r²SCAN relaxation of the stack in our DFT code, 10 runs (257 atoms): 537 to 1,566 s each on 16 vCPUs (AMD EPYC, Intel Xeon)."]}